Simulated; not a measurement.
{"material": "Cu₁₀Sb₃ with Pb on 2 of 6 Sb sites", "family": "alloyed compounds of solder joints and wire bonds", "design": {"compound": "Cu10Sb3", "pad_additive": "none", "pad_percent": 20, "solder_additive": "Pb", "solder_percent": 40}, "formula": "Cu10Sb2Pb", "started_from": "a structure of the plain compound from a list of calculated crystals, which a learned potential may have relaxed", "space_group_of_that_start": "P6_3/m", "method": "r²SCAN, at 0 K, with the cell and atoms relaxed and without spin–orbit coupling", "check_against_measurements": {"summary": "For plain compounds the change of volume passed its check against diffraction, where differences between two missed by 1.6 percentage points (root mean square, 106 crystals), or 2.1 for those of Fe and Co (19). So did an additive's effect on it in alloys without Fe or Co, missing by 0.8 in 10 series. The heat was compared with calorimetry on 52 crystals, and on 11 additions, whose effects it missed by 3.7 kJ for each mole of atoms, against a bar of 2.5, and the energy above rivals is unchecked.", "properties": {"change of volume": {"bar": "missed, with an error in an additive's effect of 1.01 percentage points in alloys with Fe or Co, the only ones that missed, against a bar of 1 and 1.7 for predicting no change", "least_change_taken_as_resolved": "2.2 percentage points"}, "heat of reaction": {"bar": "missed, with an error in a change of 11 kJ for each mole of atoms, against a bar of 8 and 27 for predicting no change", "least_change_taken_as_resolved": "11.1 kJ/mol of atoms"}}}, "warnings": "The compound is in the lowest of the ordered structures that were tried, which isn't always the one that is known, and it may form only when hot or under pressure. Most measured compounds of Cu, Ni, Fe and Co give out more heat than is calculated, so a positive heat needn't mean that one doesn't form. The rivals are the elements and a list of binary compounds, calculated in the same way, with no solid solutions or ternary compounds. Phonons aren't tested.", "volume_change_on_forming_from_the_solid_elements_percent": -9.36, "heat_of_formation_kJ_per_mole_of_atoms": 11.29, "energy_above_its_rivals_kJ_per_mole_of_atoms": 11.29, "rivals_lowest_mixture_by_shares_of_the_atoms": {"Cu": 0.769, "Sb": 0.154, "Pb": 0.077}, "largest_move_of_an_atom_on_relaxing_angstrom": 0.42, "largest_strain_of_the_cells_shape_percent": 2.6, "passes_the_test_of_stability": true, "test_of_stability": "On relaxing, no atom moves by over 0.6 Å and the cell's shape strains by at most 12%. The crystal also lies at most 5 kJ for each mole of atoms above its rivals, or, if the compound without additives already lies above its own rivals, at most 5 kJ more than that.", "volume_cubic_angstrom_per_atom": 14.556, "density_g_per_cm3": 9.532, "structure_before_relaxing": {"cell_angstrom": [[10.1029, 0.0, 0.0], [0.0, 4.3135, 0.0], [-5.0515, 0.0, 8.7494]], "symbols": ["Cu", "Cu", "Cu", "Cu", "Cu", "Cu", "Cu", "Cu", "Cu", "Cu", "Cu", "Cu", "Cu", "Cu", "Cu", "Cu", "Cu", "Cu", "Cu", "Cu", "Pb", "Pb", "Sb", "Sb", "Sb", "Sb"], "fractional_positions": [[0.66667, 0.5, 0.33333], [0.33333, 0.0, 0.66667], [0.16671, 0.0, 0.05078], [0.94922, 0.0, 0.11594], [0.88406, 0.0, 0.83329], [0.83329, 0.5, 0.94922], [0.05078, 0.5, 0.88406], [0.11594, 0.5, 0.16671], [0.41761, 0.0, 0.97647], [0.02353, 0.0, 0.44114], [0.55886, 0.0, 0.58239], [0.58239, 0.5, 0.02353], [0.97647, 0.5, 0.55886], [0.44114, 0.5, 0.41761], [0.50379, 0.0, 0.2951], [0.7049, 0.0, 0.20869], [0.7913, 0.0, 0.49621], [0.49621, 0.5, 0.7049], [0.2951, 0.5, 0.7913], [0.2087, 0.5, 0.50379], [0.10685, 0.0, 0.74439], [0.25561, 0.0, 0.36246], [0.63754, 0.0, 0.89315], [0.89315, 0.5, 0.25561], [0.74439, 0.5, 0.63754], [0.36246, 0.5, 0.10685]]}, "structure_after_relaxing": {"cell_angstrom": [[10.221, 0.0, -0.006], [-0.0, 4.1915, 0.0], [-5.1157, 0.0, 8.8369]], "symbols": ["Cu", "Cu", "Cu", "Cu", "Cu", "Cu", "Cu", "Cu", "Cu", "Cu", "Cu", "Cu", "Cu", "Cu", "Cu", "Cu", "Cu", "Cu", "Cu", "Cu", "Pb", "Pb", "Sb", "Sb", "Sb", "Sb"], "fractional_positions": [[0.66619, 0.5, 0.32212], [0.33606, -0.0, 0.67245], [0.15411, -0.0, 0.05021], [0.94843, -0.0, 0.12015], [0.87662, -0.0, 0.84447], [0.82671, 0.5, 0.95826], [0.03554, 0.5, 0.89009], [0.10994, 0.5, 0.16251], [0.43852, -0.0, 0.98903], [0.01427, -0.0, 0.44809], [0.56817, -0.0, 0.56886], [0.60516, 0.5, 0.03852], [0.95007, 0.5, 0.54959], [0.46275, 0.5, 0.40233], [0.50525, -0.0, 0.27894], [0.71584, -0.0, 0.21041], [0.77967, -0.0, 0.48521], [0.47221, 0.5, 0.65792], [0.33579, 0.5, 0.81306], [0.18794, 0.5, 0.52886], [0.11322, -0.0, 0.7518], [0.26089, -0.0, 0.37332], [0.62743, -0.0, 0.88114], [0.90614, 0.5, 0.26404], [0.75206, 0.5, 0.64286], [0.35102, 0.5, 0.09576]]}, "additives_sites": "One ordered arrangement, the lowest that the learned potential PET-MAD found on relaxing candidates. It also gave the starting volume.", "unused_percentage": "Where the design's additive is \"none\", nothing is added, and the percentage beside it has no effect.", "run_times": ["search of arrangements with the learned potential PET-MAD (26 atoms): 34 s on 16 vCPUs (Intel Xeon).", "r²SCAN relaxation of the cell, 2 runs (26 atoms): 1,468 to 5,987 s each on 16 vCPUs (Intel Xeon).", "r²SCAN bands in the DFT code (26 atoms): 186 s on 16 vCPUs (Intel Xeon)."]}